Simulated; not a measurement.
{"formula": "CrRhSnO6", "space_group": "P4_2nm", "property": "surface energy and work function", "of": {"face": "(0 0 1)", "terminations": ["half a plane of CrO2, with SnO2 at 1.54 Å beneath it as cut", "half a plane of CrO2, with RhO2 at 1.46 Å beneath it as cut"]}, "method": {"name": "r²SCAN on a slab", "program": "dft", "known_error": "In our r²SCAN tests on four faces of Fe and Ni, work functions were 0.25 to 1.0 eV too low, and Fe's mean surface energy matched measurement; other magnets' are untested."}, "notes": ["The slab was started in the crystal's magnetic order, and no other was tried at the face.", "The surface stress is rough: in our test on one face of a metal, it went from 0.8 to 1.9 N/m with the mesh and the thickness.", "The moments are sizes, for each element's outermost atoms, however deep those lie. Each is within a sphere whose radius is about 0.4 of its atom's shortest bond, so a change in that bond at the face changes the value by that alone.", "The cut leaves half of one plane on each side, and a face that ends in a whole plane can have very different values.", "The cut breaks 9.6 Cr–O (1.92 to 1.93 Å), 4.8 Rh–O (1.99 Å) and 4.8 Sn–O (2.06 Å) bonds per nm², for the two new faces together.", "The slab's two sides differ, so its energy and stress are their means, and any pair of numbers is in the order of the terminations.", "The slab's atoms weren't shaken in DFT, so any distortion that orders the orbitals at the face may have been missed. In our tests with a U on six faces whose ions have a choice of orbitals, shaking lowered two surface energies, by 12 and 23%.", "The slab is bare and stoichiometric. A learned potential (PET-OMat) chose its cut and starting positions, from which r²SCAN relaxed it, with its middle held. A reconstruction may have been missed, and no other thickness was tried.", "The values leave out spin–orbit coupling.", "The remaining notes are on the crystal's structure and ground state.", "Without a U, r²SCAN can turn an insulating oxide or halide with moments into a metal.", "The magnetic orders were compared without spin–orbit coupling, which is strong on Rh, and can change which is lowest.", "r²SCAN can give a metal moments that are too large, or that the real one lacks, and can choose the wrong order."], "caution": "Some of these results are doubtful; see the notes after them.", "structure": {"cell": {"a": 4.555, "c": 9.258}, "sites": [["Cr", "2a", 0, 0, 0], ["Rh", "2a", 0, 0, 0.3353], ["Sn", "2a", 0, 0, 0.668], ["O", "4c", 0.1849, 0.1849, 0.1631], ["O", "4c", 0.2035, 0.2035, 0.497], ["O", "4c", 0.1968, 0.1968, 0.8422]], "relaxed_in": "r²SCAN", "starting_structure": "a calculated one from the Alexandria database", "slab": {"atoms": 72, "thickness_A": 18.5, "surface_cell": {"a": 4.55, "b": 9.11, "gamma": 90.0}}}, "values": {"mean_surface_energy_J_per_m2": 2.0, "work_function_eV": [5.6, 6.16], "mean_tensile_surface_stress_averaged_over_directions_N_per_m": 0.3, "outer_atoms_move_out_from_slab_middle_A": [{"O": 0.01, "Cr": -0.34}, {"O": 0.22, "Cr": -0.35}], "moment_within_spheres_of_topmost_atoms_μB": [{"Cr": 1.36, "Rh": 0.43}, {"Cr": 0.85, "Rh": 0.29}], "their_moment_within_spheres_in_the_crystal_μB": [{"Cr": 1.86, "Rh": 0.52}, {"Cr": 1.86, "Rh": 0.52}]}, "ground_state": {"method": "r²SCAN", "program": "dft", "energy_above_hull_meV_per_atom": 71, "magnetic_order": "ferrimagnetic"}, "notes_on_the_results": {"notes": ["In r²SCAN+U (U = 1 eV on Cr) the crystal is a metal. Here it's relaxed and cut without the U, which our slabs keep only for closed shells, or for magnets with a clear gap. The slab's d or f electrons may still have settled in other orbitals than the crystal's, which isn't checked directly.", "Another cut of this face gives 1.95 J/m², as the mean of its two sides.", "Another cut of this face gives 2.07 J/m², as the mean of its two sides."]}, "run_times": {"this_property": ["The learned potential PET-OMat, first guess at the structure, which DFT may not use (18 atoms): 10 s on 4 vCPUs (AMD EPYC).", "The learned potential PET-OMat, screening and relaxations of candidate slabs, 4 runs: from 76 s (at most 96 atoms, 1 face) to 4.4 min (at most 155 atoms, 3 faces) on 16 vCPUs (AMD EPYC), summing to 11 min.", "r²SCAN relaxation in a fixed cell, 5 runs (spin-polarised, cell with vacuum): from 2.6 min (36 atoms, 64 k-points, 10 steps) to 10 min (72 atoms, 32 k-points, 10 steps) on 16 vCPUs (Intel Xeon), summing to 28 min.", "r²SCAN single point, 9 runs (spin-polarised): from 42 s (18 atoms, 1,008 k-points) to 8.6 min (72 atoms, 72 k-points, cell with vacuum) on 16 vCPUs (Intel Xeon), summing to 34 min.", "Together these used 19 vCPU-hours.", "These runs were for 5 cuts of its faces together."]}}